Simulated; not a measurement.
{"title": "Selective deposition: Ru(tmm)(CO)₃ [tricarbonyl(trimethylenemethane)ruthenium] on a layer of the inhibitor aniline on bare Co(0001)", "layer": {"each_molecule_binds_by": "aniline → C₆H₆N* + ½ H₂", "molecules_in_the_full_cell": 3, "molecules_per_nm2": 2.0, "note": "The layer is taken as given here, whether or not it would form and last at a process's temperature."}, "notation": "A star marks what is bound to the surface, and an inhibitor's group is written as its formula in square brackets.", "series": [{"series": "Selective deposition: Ru(tmm)(CO)₃ [tricarbonyl(trimethylenemethane)ruthenium] on a layer of aniline on each surface", "what_changes": "the surface"}, {"series": "Selective deposition: each precursor on a layer of aniline on bare Co(0001)", "what_changes": "the precursor"}, {"series": "Selective deposition: Ru(tmm)(CO)₃ [tricarbonyl(trimethylenemethane)ruthenium] on a layer of each inhibitor on bare Co(0001)", "what_changes": "the inhibitor"}], "method": {"slab": "The slab was cut from the bulk crystal, with 4 atomic layers. The lowest 2 are held at the bulk's places. Its pattern was then repeated in a wider cell. Learned potentials proposed the layer's packing. For this record DFT relaxed all but the 56 held atoms of the slab's 151 (Co₁₁₂C₁₈H₁₈N₃), in a periodic cell of 13.03 by 13.03 Å at 120° (1.47 nm²) that is 27.5 Å high. Those atoms and that height are the full layer's.", "dft": "Plane-wave PAW DFT, with a cutoff of 540 eV (around which the plane waves fade out), a 2×2 mesh of k-points shifted from Γ by 0.5 and 0.5 of a step, Gaussian smearing of 0.2 eV and a dipole correction. Each gas is one molecule in a box, at the same cutoff. Structures were converged on r²SCAN+rVV10's own forces, to 0.05 eV/Å, or at worst 0.1, unless a doubt says otherwise, by our optimiser, in which a learned potential only chooses the next point. Each energy is then a single point with a search for lower electronic states, magnetic ones included. That search keeps the slab's magnetic order. The values in optB88-vdW and rev-vdW-DF2 are such single points on r²SCAN+rVV10's structures, and not those methods' own minima or saddles.", "search": "The structures were proposed by the potential PET-MAD (PET-MAD-S 1.6, learned from r²SCAN without spin), with D3(BJ) added. It binds molecules too strongly to a magnet, so its paths are less sure here. For binding, the whole precursor was dropped on the layer from up to 32 starts, and the lowest were briefly annealed with the layer. A reaction's own start counts as bound too, unless the potential's way in to it has a hump that would hinder it. A lower start behind such a hump is noted, or listed as a reaction if it binds by over 1.8 eV. Each search's energies count from the lowest, in DFT, of a few forms of the layer alone, among them any lower one that it had itself made. These reactions were searched, unless a note says otherwise: the sort that is fastest on the clean face and up to two others, at the roomiest places that the layer leaves, and the likeliest of a few sorts of attack on the inhibitor. For each, the precursor was lowered into the layer from up to 32 starts, held with its bonds half made, and annealed. The lowest structures were climbed to saddles, or scanned along those bonds. Where the top was low, the precursor was also drawn back out by stages, to look for a higher point on its way in. DFT then converged the best path's top and its products, but didn't follow the path between them. A saddle has a negative curvature in DFT along the reacting bonds, and may have soft unstable motions besides. Where none was reached, the top is a structure that springs held, without the springs' energy, which can lie above or below the true saddle. Where the way in has a top too, the values are for the one whose free energy at 500 K is estimated to be higher, and each rate takes whichever is higher by its own method and temperature. A second learned potential also annealed some of the best structures, and its structure is used where DFT found that clearly lower. A lower pose or path, or another reaction altogether, may exist.", "warnings": "The optimiser's points go through the program's interface for dynamics, which can warn of a trajectory's energy whenever the search jumps to an unrelated structure. A real change of electronic state at a given structure shows against its single point, and is then listed as a doubt.", "states": "All of these are r²SCAN+rVV10's, unless a key names another method. An atom's number is its place in the cell, and a bonded neighbour is any atom within about 1.3 times the sum of the covalent radii, which at a saddle can be a mere contact. Energies count from the surface before the step, with any arriving gas far away. Atoms' moments are Hirshfeld's. The dipole is the whole cell's, and is positive where its positive end is on top. The room above a site is the mean distance to the inhibitors' nearest heavy atom from points 1.5, 3 and 4.5 Å above it, each counted up to 6 Å. Positions are those of the precursor and the atoms that hold it, with the vacuum along +z.", "rates": "Rates are by transition-state theory, from each named method's energies on r²SCAN+rVV10's structures, with a value for each temperature. The spread is the range of the methods' logarithms. rev-vdW-DF2 and optB88-vdW are close kin, so their agreement shows little. Gases are ideal, with their translation, rigid rotation, symmetry number and spin. Estimated vibrations come from a rule of ours, which turns a gas's rigid motions into soft vibrations and is fitted to calculated ones, so their prefactors are only typical ones. On 919 calculated states, most of them outside that fit, it misses the free energy's thermal part by 12% on average (about 13-fold in a rate at 280 °C), and by far more with bulky ligands, so it's shifted to match a like calculated state where there is one. For a bulky precursor that is bonded or reacting on an insulator's layer, that shift instead comes from fits of ours to how tightly its structure is held, made on about 4,000 calculated states. With each face left out in turn, they miss those states' thermal part by 5% on average (about threefold in a rate at 250 °C). They're less sure in the most crowded states, and at a top that is no saddle. On a conductor's layer the same fits are used, and are less sure, since they were made on insulators. They're corrected there by half of their mean miss on the clean face, for that precursor or else for others. Every site is taken to cover 0.2 nm², to match the calculated one, to ignore its neighbours and to trap each molecule that strikes it while it's empty. Desorption follows from that by detailed balance. “At once” marks a constant over kT/h, about 10¹³ s⁻¹, where this theory fails and no spread is given. A reaction's rate is how fast an unreacted site is converted for good, if that were its only reaction. A product can fall back until its by-product leaves, or until a further step uses it up, which is assumed to take a second. Only the time that a site spends unreacted is counted, so a rate can exceed that step's. An H atom that splits off an arriving molecule on a metal is assumed not to return. The rate includes the wait for a molecule, so it can't exceed the collisions, and methods that all reach that limit may still differ on the barrier. Tunnelling, other conformers and a weakly bound molecule's free gliding are left out, so the spread isn't the whole error. These are single steps on an ideal face, and not rates of growth. An unbonded top on the way in has a loose molecule's estimate, plus 0.14 eV at 500 K, which is the mean excess of six such tops' own vibrations on oxides."}, "known_errors": ["This method's transition states missed our check against measurements: r²SCAN+rVV10 put 18 of 19, mostly of small molecules on silicon and metals, lower against the gas than experiments do, and was off by 0.38 eV on average (76% of their mean size, or 3.7 decades in a rate at 250 °C), and rev-vdW-DF2 by 0.30 eV (59%). A second check judged r²SCAN+rVV10's mean errors by pass marks that we fixed beforehand. Its measurements are mostly of small molecules, and its desorptions mostly of weakly bound ones, near 200 K. The 55 free-energy barriers to desorption from metals were 22% off, mostly too high, which passes, but is no better than guessing one value for all (rev-vdW-DF2 was 30% off, mostly too low, and misses). Without Au and Ag r²SCAN+rVV10's error is 32%, which would miss. The 31 on bare oxides and graphite were 18% off, which passes (rev-vdW-DF2 was 29% off, and misses). The 20 prefactors of desorption were 1.5 decades off, mostly too high, which only just passes, but is no better than guessing one value for all. The 16 free-energy barriers to a first reaction on metals were 26% off, mostly too low, which misses (rev-vdW-DF2 was 26% off, mostly too low, and misses). The 14 free-energy barriers to a layer's decomposition on metals were 51% off, mostly too high, which misses, and is no better than guessing one value for all (rev-vdW-DF2 was 50% off, and misses). The worst was four times too high, in a perfect layer that left its fragments no free site, and 3 more layers gave no value. The 10 chances that a precursor reacts at a collision were 4.2 decades off, too high in 8, which misses, and is no better than guessing one value for all (rev-vdW-DF2 was 4.0 decades off, too high in 8, and misses). About half of those references are our estimates from the dose that saturates a face, whereas the calculation is for its best site. The 12 chances that H₂ or CH₄ reacts at a collision with a metal were 1.6 decades off, too high in 12, which passes (rev-vdW-DF2 was 1.0 decades off, too high in 10, and passes). The 43 full layers' densities were 27% off, which misses. On metals the outcome was right for 42 of 43 molecules that react on heating, and 18 of 27 that leave whole, which misses. Another 5 of its slowest cases hadn't ended. No rate was checked for a precursor of Mo, Ru or Hf, on a native oxide, or for any precursor on a layer.", "The layer is one packing in a small periodic cell, on an ideal slab, and a missing molecule repeats in every cell. A real layer has a range of gaps, and boundaries and dirt, and can spread aside to make room. A co-reactant can also change it, as by hydrolysing a silane's remaining ligands. So these numbers don't say whether a real film grows. No barrier in a layer has been checked against a measurement.", "Forty cases on layers were searched again, from another seed and with twice the effort. In r²SCAN+rVV10, 76 bound states moved by 0.06 eV on average (5% of the binding), and three were lower by 0.2 to 0.9 eV. 126 reactions' tops moved by 0.15 eV (13% of their mean distance from the gas's level): 12 were lower by 0.2 to 1.3 eV, and 14 higher by 0.2 to 1.0. So the fastest rate at 250 °C moved over a hundredfold on 17 of 75 faces. Both searches share their potentials and their rules for sites, and can miss the same path.", "Outside the rates, energies are electronic ones, extrapolated to no smearing, with no zero-point, thermal or entropy terms and no spin–orbit coupling. They hold for this slab and coverage, and the slab's size wasn't varied for this case.", "These are calculated steps on ideal slabs, and no forecast of whether or where a film grows, even where the methods agree. A rule that we built on such steps called 22 of 50 published cases of selective deposition rightly (44%), where always saying “no selectivity” gets 25."], "on_the_full_layer": {"the_layer_alone": {"room_above_the_roomiest_site_Å": 2.9, "moments_muB": {"cell": 199.38}, "work_function_eV": 3.26, "cell's_moment_by_method_muB": {"r²SCAN+rVV10": 199.4, "rev-vdW-DF2": 182.4, "optB88-vdW": 181.5}, "dipole_e_Å": 1.54}, "binding": {"doubts": ["Some of these results are doubtful; see the notes after them."], "value": {"quantity": "adsorption energy of the whole precursor, which is negative where it binds", "eV": {"r²SCAN+rVV10": -0.68, "optB88-vdW": -0.53, "rev-vdW-DF2": -0.38}, "agreement": "The slab's 3 methods with dispersion agree on the sign, and span 0.30 eV, or 44% of r²SCAN+rVV10's value."}, "held_by": "no bond or hydrogen bond, going by distances", "shortest_distances_Å": {"its H to an inhibitor's H": 2.06}, "height_of_its_Ru_above_the_undisturbed_layer's_highest_heavy_atom_Å": 3.4, "bader_charge_of_the_bound_molecule_e": -0.03, "notes_on_the_results": {"doubts": ["The whole precursor also has a lower state between the inhibitors. In r²SCAN+rVV10 it lies at -1.59 eV from the gas, and a held structure on that way in at +0.01. The rates don't wait in it, and so may be too high where it's cool.", "The search moved inhibitors by up to 1.9 Å across the face, and the energies include that. No barrier to those moves was calculated, so the layer may block more than this shows."]}}, "reactions": [{"sort": "scission of its Ru–CO bond", "equation": "Ru(tmm)(CO)₃ → Ru(tmm)(CO)₂* + CO*"}, {"sort": "scission of one of its C–H bonds", "equation": "Ru(tmm)(CO)₃ → C₇H₅O₃Ru* + H*, by C–H scission"}], "not_searched": ["No attack on the inhibitor was searched, since none of the usual sorts suits it and this precursor."], "rates": {"celsius": [150, 250, 350], "gas_pressure_Pa": 10, "log10_collisions_with_a_site_per_second": [4.2, 4.2, 4.1], "the_whole_molecule": {"vibrations": "estimated", "entropy_of_adsorption_J_per_mol_K_at_250_C_and_1_bar": -184, "desorption": {"log10_prefactor_per_second_at_250_C": 17.6, "arrhenius_activation_energy_eV_at_250_C": {"r²SCAN+rVV10": 0.57}, "log10_rate_constant_per_second": {"r²SCAN+rVV10": [10.7, 12.1, 12.9], "rev-vdW-DF2": ["at once", "at once", "at once"], "optB88-vdW": [12.5, "at once", "at once"]}}, "log10_share_of_sites_taken_if_it_did_not_react": {"r²SCAN+rVV10": [-6.5, -7.9, -8.8], "rev-vdW-DF2": [-10.2, -10.9, -11.3], "optB88-vdW": [-8.3, -9.3, -10.0], "spread": [3.7, 3.0, 2.5]}}, "reactions": [{"equation": "Ru(tmm)(CO)₃ → Ru(tmm)(CO)₂* + CO*"}, {"equation": "Ru(tmm)(CO)₃ → C₇H₅O₃Ru* + H*, by C–H scission"}]}}, "on_the_layer_with_one_molecule_missing": {"the_layer_alone": {"room_above_the_roomiest_site_Å": 5.1, "moments_muB": {"cell": 199.51}, "work_function_eV": 3.69, "cell's_moment_by_method_muB": {"r²SCAN+rVV10": 199.5, "rev-vdW-DF2": 183.4, "optB88-vdW": 182.5}, "dipole_e_Å": 1.19}, "binding": {"value": {"quantity": "adsorption energy of the whole precursor, which is negative where it binds", "eV": {"r²SCAN+rVV10": -0.57, "optB88-vdW": -0.54, "rev-vdW-DF2": -0.56}, "agreement": "The slab's 3 methods with dispersion agree on the sign, and span 0.03 eV, or 5% of r²SCAN+rVV10's value."}, "held_by": "bonding of its C to the face's Co", "shortest_distances_Å": {"its C to the face's Co": 2.15}, "height_of_its_Ru_above_the_undisturbed_layer's_highest_heavy_atom_Å": 1.9, "bader_charge_of_the_bound_molecule_e": -1.01}, "reactions": [{"sort": "scission of its Ru–CO bond", "equation": "Ru(tmm)(CO)₃ → Ru(tmm)(CO)₂* + CO*"}, {"sort": "scission of one of its C–H bonds", "equation": "Ru(tmm)(CO)₃ → C₇H₅O₃Ru* + H*, by C–H scission"}], "not_searched": ["No attack on the inhibitor was searched, since none of the usual sorts suits it and this precursor."], "rates": {"celsius": [150, 250, 350], "gas_pressure_Pa": 10, "log10_collisions_with_a_site_per_second": [4.2, 4.2, 4.1], "the_whole_molecule": {"vibrations": "estimated", "entropy_of_adsorption_J_per_mol_K_at_250_C_and_1_bar": -187, "desorption": {"log10_prefactor_per_second_at_250_C": 17.7, "arrhenius_activation_energy_eV_at_250_C": {"r²SCAN+rVV10": 0.55, "rev-vdW-DF2": 0.55, "optB88-vdW": 0.52}, "log10_rate_constant_per_second": {"r²SCAN+rVV10": [11.2, 12.4, "at once"], "rev-vdW-DF2": [11.2, 12.5, "at once"], "optB88-vdW": [11.5, 12.7, "at once"], "spread": [0.3, 0.3, null]}}, "log10_share_of_sites_taken_if_it_did_not_react": {"r²SCAN+rVV10": [-6.9, -8.3, -9.1], "rev-vdW-DF2": [-7.0, -8.3, -9.2], "optB88-vdW": [-7.3, -8.6, -9.4], "spread": [0.4, 0.3, 0.3]}}, "reactions": [{"equation": "Ru(tmm)(CO)₃ → Ru(tmm)(CO)₂* + CO*"}, {"equation": "Ru(tmm)(CO)₃ → C₇H₅O₃Ru* + H*, by C–H scission"}]}}, "run_times": ["annealing of the layer with the learned potential PET-MAD and D3(BJ), 2 runs (138 to 151 atoms): 681 to 696 s each on 16 vCPUs (AMD EPYC).", "search for the precursor's poses on the layer with the learned potential PET-MAD and D3(BJ), 2 runs (155 to 168 atoms): 734 to 775 s each on 16 vCPUs (Intel Xeon).", "search for the precursor's reaction in the layer with the learned potential PET-MAD and D3(BJ), 4 runs (155 to 168 atoms): 3,548 to 6,047 s each on 16 vCPUs (AMD EPYC, Intel Xeon).", "r²SCAN+rVV10 relaxation of a molecule in the DFT code, with the learned potential PET-MAD choosing the steps (17 atoms): 42 s on 8 vCPUs (AMD EPYC).", "r²SCAN+rVV10 single point of a molecule in the DFT code, with a search for lower electronic states (17 atoms): 45 s on 8 vCPUs (AMD EPYC).", "r²SCAN+rVV10 relaxation, with the learned potential PET-MAD choosing the steps, 11 runs (155 to 168 atoms): 1,029 to 4,876 s each on 32 vCPUs (AMD EPYC, Intel Xeon).", "anneals by molecular dynamics, and relaxations with a learned potential, and not DFT, 6 runs (155 to 168 atoms): 162 to 218 s each on one shared H100.", "r²SCAN+rVV10 single point, with a search for lower electronic states, 19 runs (138 to 168 atoms): 465 to 2,390 s each on 32 vCPUs (AMD EPYC, Intel Xeon).", "r²SCAN+rVV10 relaxation, with the learned potential PET-OMat choosing the steps, 13 runs (138 to 151 atoms): 473 to 2,273 s each on 32 vCPUs (AMD EPYC, Intel Xeon).", "r²SCAN+rVV10 held relaxation, with the learned potential PET-MAD choosing the steps, 3 runs (155 to 168 atoms): 1,533 to 2,042 s each on 32 vCPUs (AMD EPYC, Intel Xeon).", "r²SCAN+rVV10 search for a saddle in the DFT code, with the learned potential PET-MAD choosing the steps, 8 runs (155 to 168 atoms): 1,441 to 4,529 s each on 32 vCPUs (AMD EPYC, Intel Xeon).", "rev-vdW-DF2 single point, with a search for lower electronic states, 17 runs (138 to 168 atoms): 272 to 1,102 s each on 32 vCPUs (AMD EPYC, Intel Xeon).", "optB88-vdW single point, with a search for lower electronic states, 17 runs (138 to 168 atoms): 268 to 866 s each on 32 vCPUs (AMD EPYC, Intel Xeon).", "rev-vdW-DF2 single point of a molecule in the DFT code, with a search for lower electronic states (17 atoms): 36 s on 8 vCPUs (AMD EPYC).", "optB88-vdW single point of a molecule in the DFT code, with a search for lower electronic states (17 atoms): 38 s on 8 vCPUs (AMD EPYC)."]}